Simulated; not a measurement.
{"title": "Diffusion of Be through OsAl, by Al vacancies", "series": ["Be in intermetallic compounds, on a host atom's site", "Guests in OsAl, on the Al site"], "method": "Plane-wave PAW DFT in our DFT code, in a neutral periodic cell of the ideal crystal, of fixed size, at 0 K, with no zero-point energy or spin–orbit coupling. The learned potentials PET-MAD-S 1.6 and PET-OMat-S 1.0 proposed starting structures, and give none of the values. r²SCAN relaxed them with quicker settings: a 2×2×2 k-mesh, a smearing of 0.2 eV, coarser grids, larger cores for a host's late metals, and plane waves that fade out around 390 eV. r²SCAN's energies are single points at those structures, on a 5×5×5 mesh (interpolated from a coarser one) with that cutoff at 570 eV and a search for lower electronic and magnetic states, and are extrapolated from a smearing of 0.1 eV to none. PBEsol, RPBE and optB86b-vdW gave single points on the coarse mesh, with spin only where r²SCAN has moments and with those structures stretched to each one's own lattice, and take r²SCAN's correction for the mesh.", "search": "As the barrier was high, each potential led a search of its own. In the one that is kept, the potential found 16 forms and tried 89 paths between them. Over both, r²SCAN made 38 relaxations, screened the saddles that could matter by single points, and made 12 climbing-image elastic bands, from bent starts. No saddle's vibrations were calculated. The search allows one vacancy, within 5.4 Å of the guest, and at most one host atom on a wrong site, so it leaves out clusters of vacancies. This is diffusion through the perfect lattice, while in a real film grain boundaries are often much faster.", "definitions": "The migration barrier is the highest saddle of the lowest path found on which the guest can travel without end, over the defect's lowest form. The pair has to travel as a whole, so the vacancy must also get round the guest, or leave it and come back. A binding energy is positive where the two attract. The activation energies are the highest saddle over the lone guest on its site, with and without the cost of making the vacancy, and hold at low temperature while few guests are paired. But where a vacancy costs less than the binding energy, most guests on these sites are paired in equilibrium, so the one with equilibrium vacancies counts from the pair, and equals the migration barrier. Clusters aren't allowed for. A guest that prefers another sort of site has to pay that difference too. A removed host atom goes to a reservoir at either of two limits. Each is where the host meets that pure element (hexagonal close-packed Os; face-centred cubic Al) or, if that comes first, where the other element's vacancies cost nothing. Each method has its own limits, which are named as in r²SCAN. These are outer bounds, which ignore antisites, the host's other compounds and any that the guest would form. A relaxation volume is by how much the defect would swell a free crystal, and directions are on the conventional cell's three axes.", "known_errors": "Against measurements, the main method's activation energies with equilibrium vacancies, taken at a pure element's chemical potential or midway between the two and not at these records' narrower limits, were 51% off on average (2.25 eV, and at worst 101% too high, for Mo in MoSi₂) for 10 cases in TiC, ZrC, NbC, NiAl, MoSi₂, TiSi₂, CoSi₂ and TiN, and 9 were too high. That misses our mark for the values. The other functionals erred alike. The cell's size and the search's limits explain a part. The rest, which wasn't tested, is probably that real samples are off stoichiometry, and diffuse by clusters of defects or along boundaries. So diffusion in a real film may be many decades faster. The barrier wasn't checked apart from the other terms. In tests, a final mesh 1.6 times as dense moved 9 barriers by 0.01 eV on average (0.4% of their size, and 0.03 eV at most), and 21 vacancies' formation energies by 0.03 eV on average (1.4% of their size, and 0.13 eV at most). Cells of twice the size moved 14 barriers by 0.09 eV on average (3.0% of their size, and 0.39 eV at most), and 12 vacancies' formation energies by 0.07 eV on average (2.3% of their size, and 0.29 eV at most). VASP in our DFT code's place moved 7 barriers by 0.01 eV on average (0.3% of their size, and 0.02 eV at most), and 4 vacancies' formation energies by 0.01 eV on average (0.3% of their size, and 0.02 eV at most). The search can miss a lower path or form. Of 53 routes that a test searched again, twice as hard and with other potentials, 4 ended with a saddle or a resting form over 0.1 eV lower, and 2 with one that much higher, by up to 23% of the barrier. Binding energies are less sure in proportion. The denser mesh moved 7 of them by 0.03 eV on average (9% of their size, and 0.06 eV at most), and the larger cells moved 10 by 0.04 eV (10%, and 0.14 eV at most).", "doubts": ["Some of these results are doubtful; see the notes after them."], "host": {"name": "OsAl", "structure": "CsCl type", "space_group": "Pm-3m (221)", "r²SCAN lattice constants, Å": [2.998, 2.998, 2.998], "r²SCAN bulk modulus, GPa": 253, "supercell": "108 sites, at least 12.72 Å from their images", "formation energy, eV per atom": {"r²SCAN": -0.44, "PBEsol": -0.35, "RPBE": -0.36, "optB86b-vdW": -0.37}, "r²SCAN mean Bader charges, e": {"Os": -2.29, "Al": 2.29}, "r²SCAN chemical potentials, in eV from the pure elements'": {"Os-rich": {"Os": 0.0, "Al": -0.89}, "Al-rich": {"Os": -0.89, "Al": 0.0}}}, "values": {"migration barrier, eV": {"r²SCAN": 3.82, "PBEsol": 3.63, "RPBE": 3.36, "optB86b-vdW": 3.37}, "vacancy's formation energy, eV": {"against pure Al": {"r²SCAN": 3.09, "PBEsol": 3.01, "RPBE": 2.78, "optB86b-vdW": 2.98}, "Os-rich": {"r²SCAN": 2.2, "PBEsol": 2.31, "RPBE": 2.06, "optB86b-vdW": 2.25}, "Al-rich": {"r²SCAN": 3.09, "PBEsol": 3.01, "RPBE": 2.78, "optB86b-vdW": 2.98}}, "activation energy with equilibrium vacancies, eV": {"Os-rich": {"r²SCAN": 5.94, "PBEsol": 5.91, "RPBE": 5.37, "optB86b-vdW": 5.59}, "Al-rich": {"r²SCAN": 6.83, "PBEsol": 6.62, "RPBE": 6.1, "optB86b-vdW": 6.32}}, "the lone vacancy": "It rebuilds itself, which gains 1.41 eV in r²SCAN with the quicker settings. Empty or shared site: Os. An atom of Os stands on a site of Al.", "binding energy of the lowest pair, eV": {"r²SCAN": 0.08, "PBEsol": 0.02, "RPBE": 0.04, "optB86b-vdW": 0.03}, "activation energy at a fixed concentration of vacancies, eV": {"r²SCAN": 3.74, "PBEsol": 3.61, "RPBE": 3.32, "optB86b-vdW": 3.34}, "the path's highest hop that moves the guest": {"in which": "the guest moves 3.49 Å", "its top over the lowest pair, eV": {"r²SCAN": 3.14, "PBEsol": 3.1, "RPBE": 2.86, "optB86b-vdW": 2.83}}, "directions": "That barrier is for travel in all three dimensions.", "agreement": "r²SCAN, PBEsol, RPBE and optB86b-vdW put the migration barrier from 3.36 to 3.82 eV, a spread of 12% of r²SCAN's value."}, "rates": {"about": "Each is log₁₀ of a rate in s⁻¹, as ν exp(−E/kT) with that functional's energy. ν is 7.1 THz, the frequency in a sine-shaped well of the limiting hop's r²SCAN height, length and mass. That leaves out the entropy and the number of equivalent hops, which can add two or more decades, and an error of 0.1 eV is 0.75 decades at 400 °C.", "one pair's passages over the highest saddle": {"100 °C": {"r²SCAN": -38.7, "PBEsol": -36.2, "RPBE": -32.5, "optB86b-vdW": -32.7}, "400 °C": {"r²SCAN": -15.7, "PBEsol": -14.3, "RPBE": -12.3, "optB86b-vdW": -12.4}, "800 °C": {"r²SCAN": -5.1, "PBEsol": -4.2, "RPBE": -2.9, "optB86b-vdW": -3.0}}}, "the lowest form, in r²SCAN": {"form": "The guest is on a site of Al, 0.1 Å from its centre. Empty or shared site: Os (2.7 Å from the guest). An atom of Os (2.8 Å from the guest) stands on a site of Al.", "guest's nearest atoms' distances, Å": {"Os": [2.47, 2.48, 2.49, 2.49, 2.53, 2.54, 2.63, 2.78], "Al": [2.95, 2.96, 3.04, 3.07, 3.09]}, "guest's Bader charge, e": 1.59, "guest's Bader volume, Å³": 2.2, "guest's moment, μB": 0.0, "relaxation volume, Å³": -5.0, "atoms around the guest (x y z from it, Å)": "Os -1.42 -1.45 1.42; Os -1.41 1.47 1.42; Os -1.35 1.43 -1.53; Os 1.53 1.42 1.36; Os -1.40 -1.46 -1.52; Os 1.53 -1.45 1.41; Os 1.51 1.53 -1.51; Os 0.25 -2.76 -0.23; Al -2.95 0.03 -0.06; Al 0.06 0.03 2.96; Al 0.04 3.04 -0.04; Al 0.11 0.00 -3.07; Al 3.09 0.00 -0.11"}, "the highest saddle, in r²SCAN": {"on a hop in which": "an atom of Al moves 3.13 Å", "that atom's nearest atoms' distances, Å": {"Os": [2.36, 2.36, 2.37, 2.37]}, "guest's nearest atoms' distances, Å": {"Os": [2.43, 2.44, 2.47, 2.49, 2.52, 2.52, 2.56, 2.56], "Al": [2.78, 2.94, 3.08, 3.11, 3.12]}, "guest's Bader charge, e": 1.58, "guest's Bader volume, Å³": 2.0, "guest's moment, μB": 0.0, "relaxation volume, Å³": -2.8, "atoms around the guest (x y z from it, Å)": "Os 1.42 -1.50 -1.27; Os 1.42 1.53 -1.27; Os -1.55 -1.45 -1.27; Os -1.55 1.48 -1.27; Os -1.36 -1.24 1.71; Os -1.34 1.26 1.72; Os 1.35 -1.60 1.47; Os 1.33 1.63 1.47; Al -0.05 0.01 -2.78; Al 2.94 0.01 0.18; Al -0.16 -3.08 0.14; Al -3.10 0.01 0.20; Al -0.16 3.12 0.14; Al 1.39 0.02 3.21"}, "path": {"about": "Energies here are r²SCAN's with the quicker settings, over form A, which is the lowest with the final ones. These hops can be repeated without end, and each round advances the guest by 1.73 Å along [1 1 1] on average.", "forms": {"A": {"energy, eV": 0.0, "form": "The guest is on a site of Al, 0.1 Å from its centre. Empty or shared site: Os (2.7 Å from the guest). An atom of Os (2.8 Å from the guest) stands on a site of Al."}, "B": {"energy, eV": 1.13, "form": "The guest is on a site of Al, 0.25 Å from its centre. Empty site: Al (3.2 Å from the guest)."}, "C": {"energy, eV": 1.44, "form": "The guest is on a site of Al, 0.15 Å from its centre. Empty site: Al (4.4 Å from the guest)."}}, "hops": [{"from": "A", "to": "B", "in which": "an atom of Os moves 2.05 Å", "top, eV": 1.9}, {"from": "B", "to": "C", "in which": "an atom of Al moves 3.13 Å", "top, eV": 3.88}, {"from": "C", "to": "B", "in which": "an atom of Al moves 3.13 Å", "top, eV": 3.88}, {"from": "B", "to": "B", "in which": "the guest moves 3.49 Å", "top, eV": 3.18}, {"from": "B", "to": "A", "in which": "an atom of Os moves 2.05 Å", "top, eV": 1.9}]}, "notes_on_the_results": {"doubts": ["A host atom's hop limits the path, and atoms can take wrong sites well under its top. Cycles with two host atoms on wrong sites weren't tried, so the barrier is an upper bound."]}, "run_times": ["r²SCAN relaxation of the perfect supercell, in our DFT code (108 atoms): 31 s on 16 vCPUs (AMD EPYC).", "r²SCAN single points at the full cutoff, on the fine mesh with a search for lower electronic states, and on the coarse mesh, in our DFT code, 7 runs (107 to 108 atoms): 37 to 82 s each on one H100.", "single points in PBEsol, RPBE, optB86b-vdW, in our DFT code, 4 runs (107 to 108 atoms): 12 to 31 s each on one H100.", "relaxations of a reference crystal or molecule in each functional, in our DFT code, 8 runs (1 to 2 atoms): 6 to 21 s each on 8 vCPUs (AMD EPYC).", "a search for forms and paths with the learned potential PET-MAD-S 1.6, which only proposes structures (107 atoms): 1,145 s on 8 vCPUs (Intel Xeon).", "a stretch of the search for the lowest path, which is many r²SCAN relaxations and elastic bands, in our DFT code, 2 runs (107 atoms): 85 to 197 s each on one H100.", "a search for forms and paths with the learned potential PET-OMat-S 1.0, which only proposes structures (107 atoms): 1,416 s on 8 vCPUs (AMD EPYC).", "a search for single sites' forms with the learned potential PET-MAD-S 1.6, which only proposes structures, 2 runs (107 to 108 atoms): 58 to 162 s each on 4 vCPUs (Intel Xeon).", "r²SCAN relaxations of one site, in our DFT code, 2 runs (107 to 108 atoms): 53 to 82 s each on 8 vCPUs (AMD EPYC, AMD EPYC 9755)."]}